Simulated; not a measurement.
{"formula": "LiNbOsAl", "space_group": "F-43m", "property": "plasma frequency and Fermi velocity", "method": {"name": "r²SCAN", "program": "The DFT code and BoltzTraP2 26.3.1", "known_error": "In our tests on 28 metals, its plasma frequencies missed the measured ones by 13% in the median and were mostly too high, most of all in the magnets Fe and FeSn, at 1.7 and 2.6 times the measured."}, "notes": ["BoltzTraP2 interpolated the bands from 120 irreducible k-points. The sums over the Fermi surface are at 300 K, without spin–orbit coupling. The plasma frequency is Drude's, unscreened. All electrons are taken to have one mean free path λ, which isn't calculated. Correlations that make electrons heavier are left out."], "structure": {"cell": {"a": 6.152}, "sites": [["Li", "4a", 0, 0, 0], ["Nb", "4c", 0.25, 0.25, 0.25], ["Os", "4b", 0.5, 0.5, 0.5], ["Al", "4d", 0.75, 0.75, 0.75]], "relaxed_in": "r²SCAN", "starting_structure": "a calculated one from the Open Quantum Materials Database"}, "values": {"plasma_frequency_eV": 4.88, "rms_fermi_velocity_1e5_m_per_s": 4.47, "resistivity_times_mean_free_path_1e-16_ohm_m2": 9.49}, "ground_state": {"method": "r²SCAN", "program": "dft", "energy_above_hull_meV_per_atom": 0, "magnetic_order": "none"}, "notes_on_the_results": {"notes": ["On their own k-mesh, these sums have 0.66 states per eV and atom at the Fermi level."]}, "run_times": {"this_property": ["r²SCAN single point with band energies, 3 runs (4 atoms, 9×9×9 k-mesh): from 8 s (bands at 56 k-points) to 12 s (bands at 320 k-points) on 4 vCPUs (Intel Xeon), summing to 29 s.", "BoltzTraP2, band interpolation and Boltzmann transport, 2 runs (4 atoms, 2 bands): 4 s (56 irreducible k-points) and 5 s (120 irreducible k-points) on 4 vCPUs (Intel Xeon).", "Together these used 2.5 vCPU-minutes."]}}